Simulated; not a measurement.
{"formula": "PbReO4F", "space_group": "C2/m", "property": "relaxed structure and formation energy", "method": {"name": "r²SCAN+rVV10", "program": "dft", "known_error": "On layered crystals in our tests, it missed measured formation enthalpies by 0.08 eV per atom and volumes by 1.9% on average. Its competing phases and elements may have used any of our builds. Put on one zero, their energies agreed within 0.13 meV per atom in nine of ten, but about one magnetic run in fifty ended in another state."}, "notes": ["A learned potential took the relaxation's first steps, and DFT finished it. No distortion of lower symmetry was looked for, except any that an order of spins or orbitals brings, so the crystal may be unstable against one.", "The values with spin–orbit coupling rest on a further run, with no atom moved. All the others leave it out. In our tests on four compounds of Pb, formation energies lay 0.12 eV per atom below measured enthalpies on average without the coupling, and 0.03 below with it.", "The hull is built from a list of measured and predicted phases of these elements, in the same method. Most of those were relaxed by a learned potential and then loosely by DFT, which in a few left the potential's cell as it was.", "In our tests the cohesive energies of 22 transition metals missed by 0.4 eV per atom on average, and a compound carries its elements' errors in proportion.", "Without spin–orbit coupling, which lowers free atoms of Tl, Pb, Bi and Po, the cohesive energy is too high.", "A label such as O1 counts that element's sites, in the structure's order.", "The formation energy is relative to fcc Pb, hcp Re, O₂ molecules and F₂ molecules.", "Our list of phases has no other structure of this formula, so none was compared.", "The gap in r²SCAN+rVV10 is typically 20 to 30% too narrow, by our tests.", "With spin–orbit coupling a gap in r²SCAN+rVV10 is usually too narrow, so it needn't be nearer the real one than the gap without."], "values": {"formation_energy_eV_per_atom": -1.867, "energy_above_hull_meV_per_atom": 66, "cohesive_energy_eV_per_atom": 5.21, "band_gap_eV": 3.47, "gap_is_direct": false, "least_direct_gap_eV": 3.66, "density_g_per_cm3": 5.84, "volume_Å3_per_atom": 19.34, "magnetic_order": "none", "formation_energy_with_spin_orbit_eV_per_atom": -1.806, "band_gap_with_spin_orbit_eV": 3.36, "least_direct_gap_with_spin_orbit_eV": 3.55, "dimensions_of_bonding": 2, "is_polar": false, "nearest_neighbours_Å": {"Re–O": 1.71, "Pb–F": 2.26}, "neighbours": {"Pb": "2 F at 2.26 and 2.33 Å and 6 O at 2.55 to 3.02 Å", "Re": "4 O (1 at 1.71, 1 at 1.72 and 2 at 1.74 Å) [ReO₄ tetrahedron]", "O1": "1 Re at 1.72 Å and 1 Pb at 2.63 Å (Re–O–Pb 150°)", "O2": "1 Re at 1.71 Å and 1 Pb at 2.79 Å (Re–O–Pb 150°)", "O3": "1 Re at 1.74 Å and 2 Pb at 2.55 and 3.02 Å", "F": "2 Pb at 2.26 and 2.33 Å (107° apart)"}, "shortest_distances_of_other_pairs_Å": {"Pb–Pb": 3.69, "Pb–Re": 3.69}, "lowest_mixture_of_other_formulas": [{"formula": "PbRe2O8", "space_group": "P31m", "share_of_atoms": 0.786, "formation_energy_eV_per_atom": -1.754, "structure_is_from": "the Materials Project"}, {"formula": "PbF2", "space_group": "Pnma", "share_of_atoms": 0.214, "formation_energy_eV_per_atom": -2.591, "structure_is_from": "the Materials Project"}], "energy_above_that_mixture_meV_per_atom": 66}, "structure": {"cell": {"a": 9.666, "b": 7.869, "c": 7.353, "beta": 104.49}, "sites": [["Pb", "4i", 0.1902, 0, 0.1286], ["Re", "4i", 0.344, 0, 0.7171], ["O", "4i", 0.2303, 0, 0.4953], ["O", "4i", 0.4827, 0, 0.3007], ["O", "8j", 0.1824, 0.3223, 0.1549], ["F", "4i", 0.0338, 0, 0.8313]], "relaxed_in": "r²SCAN+rVV10", "before_relaxation": {"source": "a calculated one from the Alexandria database", "space_group": "C2/m", "cell": {"a": 10.331, "b": 8, "c": 7.598, "beta": 107.06}, "sites": [["Pb", "4i", 0.1863, 0, 0.1235], ["Re", "4i", 0.3465, 0, 0.7183], ["O", "4i", 0.2478, 0, 0.4876], ["O", "4i", 0.483, 0, 0.2709], ["O", "8j", 0.1885, 0.322, 0.1662], ["F", "4i", 0.0223, 0, 0.8327]]}}, "notes_on_the_results": {"notes": ["Through its 6 O and 2 F, Pb shares edges with 3 Pb and 1 Re, and corners with 4 Re. Through its 4 O, Re shares an edge with 1 Pb, and corners with 4 Pb.", "The strongest bonds, judged by their lengths, form layers, and the shortest contact between those is Pb–O at 2.79 Å.", "No moments survive from a start with parallel spins.", "The band gap is indirect, from a point near k = (0.5, 0, 0.22) to the zone-boundary point k = (1, 0, −0.5). The least direct gap lies at a point near k = (0.65, 0, 0.3). Here k is in the reciprocal axes of the conventional cell."]}, "run_times": {"relaxation_and_ground_state": ["The learned potential PET-MAD, first guess at the structure, which DFT may not use (14 atoms): 15 s on 4 vCPUs (AMD EPYC).", "r²SCAN+rVV10 single point (14 atoms, 45 k-points, spin-polarised): 5 s on 16 vCPUs (AMD EPYC).", "r²SCAN+rVV10 single point (14 atoms, 30 k-points): 7 s on 4 vCPUs (AMD EPYC).", "r²SCAN+rVV10 relaxation, 2 runs (14 atoms): 7 s (144 k-points, 2 steps) and 11 s (45 k-points, 10 steps) on 16 vCPUs.", "r²SCAN+rVV10 single point with band energies, 3 runs (14 atoms, 45 k-points): from 6 s (bands at 26 k-points) to 7 s (bands at 78 k-points) on 16 vCPUs (AMD EPYC), summing to 19 s.", "r²SCAN+rVV10+SOC single point with band energies, 2 runs (14 atoms, 30 k-points): 10 s (bands at 14 k-points) and 12 s (with a search for the band edges over many further k-points) on 16 vCPUs (AMD EPYC).", "Together these used 19 vCPU-minutes."]}}